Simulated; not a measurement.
{"formula": "Bi2Se2S", "space_group": "Immm", "property": "Bader charges", "method": {"name": "r²SCAN+rVV10, with Bader's analysis of the density", "program": "our DFT code", "known_error": "In our tests on over 100 crystals, our DFT code's and VASP's mean charges of an element differed by 0.01 e in the median, and by about 0.3 e at most, in perchlorates, where our DFT code's match a calculation with all the electrons."}, "notes": ["A Bader charge is not an oxidation state: in a salt it's usually smaller, and in an alloy it also counts how the atoms share the space.", "Our own script averages the atoms' charges, and gives any maximum of the density on a bond between two like atoms of a non-metal or metalloid to those atoms.", "The values leave out spin–orbit coupling.", "The remaining notes are on the crystal's structure and ground state.", "Without spin–orbit coupling, the gap in r²SCAN+rVV10 of a compound of Pb, Bi or Po can be far wider than the real one, as it is in PbTe and Bi₂Te₃.", "With spin–orbit coupling a gap in r²SCAN+rVV10 is usually too narrow, so it needn't be nearer the real one than the gap without."], "values": {"mean_charges_e": {"Bi": 1.23, "Se": -0.75, "S": -0.96}, "mean_basin_volumes_Å3": {"Bi": 22.9, "Se": 33.8, "S": 31.4}}, "structure": {"cell": {"a": 4.053, "b": 5.861, "c": 12.232}, "sites": [["Bi", "4i", 0, 0, 0.1607], ["Se", "4j", 0.5, 0, 0.3312], ["S", "2b", 0, 0.5, 0.5]], "relaxed_in": "r²SCAN+rVV10", "starting_structure": "a calculated one from the Open Quantum Materials Database"}, "ground_state": {"method": "r²SCAN+rVV10", "program": "our DFT code", "energy_above_hull_meV_per_atom": 77, "magnetic_order": "none"}, "notes_on_the_results": {"notes": ["The remaining notes are on the crystal's structure and ground state.", "The crystal's relaxation began in space group Pnnm with 10 atoms in the primitive cell, and ended within 0.03 Å of the higher symmetry of space group Immm.", "The crystal lies 77 meV per atom above another structure of this formula, one built by analogy with a form of Bi₂Te₂S, in space group R-3m."]}, "run_times": {"this_property": ["Our DFT code, r²SCAN+rVV10 single point with Bader charges (5 atoms, 243 k-points): 15 s on 4 vCPUs (AMD EPYC)."]}}